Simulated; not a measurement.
{"property": "binding of a point defect to a dislocation", "host": "SiC", "host_structure": "4H", "dislocation": "basal 90° Shockley partial", "burgers_vector": "1/3⟨1-100⟩, 1.78 Å long", "line": "⟨11-20⟩", "glide_plane": "(0001)", "core": "C core", "form": "glide set, with the double-period reconstruction", "defect": "S in place of C", "series": ["Substitutes for C, and its vacancy, at the basal 90° Shockley partial (C core; double period) in 4H-SiC, by defect", "S in place of C at the dislocations of 4H-SiC, by dislocation"], "definition": "The defect's energy in the perfect crystal less that at its best place found at the core, each over the same cell without it, so that a positive value means attraction. The defect is defined by the atoms added and removed, and may take any shape. The main value has the Fermi level at the middle of each method's own gap, and on each side the charge that HSE06 makes stable there, among those found. The cores' own bands keep their filling.", "cell": "A periodic cell of 896 atoms, 12.3 Å long along the line, has two straight dislocations of opposite sign, joined by a ribbon of single Shockley stacking fault. Each lies 19 Å from the nearest other, and the cell was strained to cancel its mean stress, except along the line. The two cores are chemically unlike. One dislocation takes the defect.", "method": "Plane-wave PAW DFT in our DFT code, at 0 K, with no vibrations or spin–orbit coupling. Every run has a cutoff of 330 eV (the middle of its fade, and below the program's default for many elements) and Gaussian smearing of 0.01 eV. r²SCAN relaxed the structures, at its own lattice. The values in HSE06 and a dielectric-dependent r²SCAN hybrid (15.1% exact exchange, which is 1/ε∞ in r²SCAN) are single points on those. Each supercell's energy follows our DFT code's search for lower electronic states, magnetic ones included. The reference is a perfect supercell of 896 atoms with the same length along the line. Forces are under 0.02 eV/Å, at the k-point (¼, ¼, ¼). Charged cells have Kumagai and Oba's correction, with r²SCAN's static permittivity (a mean of 10.0), and the two cells are aligned by the potential at the atoms farthest from the cores. A charge counts only where our own test finds its carriers bound to the defect, and not spread through the cell or along a core. A carrier that only a hybrid's own relaxation would trap is missed.", "search": "At the core the learned potential PET-MAD made 66 relaxations, from unlike sites and from random leaps. At each charge of the main search another learned potential relaxed 46 starts. DFT relaxed 22 structures: the lowest of those and some sites picked for their strain or bonding, and at other charges its own lowest and some with a bond opened. The perfect crystal was searched likewise, with 7 in DFT.", "known_errors": "This kind of calculation missed its small check against measurements. In Si, r²SCAN binds neutral O 44% and neutral B 90% more strongly than measured, and neutral Au 53% more weakly, though measurements average over sites. A weaker check of sites, mostly against images of nitride alloys, passed with 9 of 10: in eight cases in GaN, AlN and diamond (four from one experiment) r²SCAN puts the solute on the observed side of the core, as its size alone would, and in GaN it picks the dislocation that gathers more Al, but not the one that gathers more Mg. Binding energies in other hosts, and the charge levels, are unchecked. In 15 repeats, a cell with 1.8 times the atoms changed r²SCAN's binding by 0.025 eV (3%) on average, and by up to 0.08 eV (20%) for a charged dopant in GaAs. In 5, a longer line changed it by 0.016 eV (1%) on average. In 29 random cases, two searches from different seeds, one twice as wide and neither with exchanges of atoms, gave main values within 0.05 eV in 25. For a vacancy and an interstitial in SiC they differed by 0.6 and 0.7 eV (19 and 66%). In 6 cases the energy at some charge differed by over 0.1 eV, so the other charges and the levels are less sure. On 67 bindings in 14 semiconductors, r²SCAN in VASP differed by 0.024 eV (2%) on average, and at most by 0.18 eV (43%), for Cu in InP. That leaves out five in which VASP ended in another spin state, and those in which it gave no value. In 58 tests of r²SCAN, PBEsol and RPBE on small cells, these settings gave forces within 0.5% of those at 600 eV with the default cores.", "doubts": ["Some of these results are doubtful; see the notes after them."], "charge": {"at_the_core": 1, "in_the_perfect_crystal": 2}, "binding_energy_eV": {"r²SCAN": 1.61, "HSE06": 1.31, "dielectric-dependent r²SCAN hybrid": 1.6}, "agreement": "All find attraction. They span 0.30 eV, or 20% of their mean size.", "by_charge": {"+2": {"r²SCAN at the core": "4 Si at 2.20–2.28 Å, 0.0 μB", "r²SCAN in the perfect crystal": "4 Si at 2.18–2.20 Å, 0.0 μB", "binding_eV": {"r²SCAN": 0.95, "HSE06": 0.97}}, "+1": {"r²SCAN at the core": "3 Si + 1 C at 2.13–2.49 Å, 1.0 μB", "r²SCAN in the perfect crystal": "4 Si at 2.17–2.33 Å, 1.0 μB", "binding_eV": {"r²SCAN": 2.41, "HSE06": 2.33}}, "0": {"r²SCAN at the core": "3 Si + 1 C at 2.10–2.52 Å, 0.0 μB", "r²SCAN in the perfect crystal": "4 Si at 2.16–2.49 Å, 0.0 μB", "binding_eV": {"r²SCAN": 3.27, "HSE06": 3.23}}, "−1": {"r²SCAN at the core": "3 Si at 2.13–2.17 Å, 1.0 μB, but not stable while the clean core is neutral, so the core itself may hold these carriers", "r²SCAN in the perfect crystal": "not calculated"}, "−2": {"r²SCAN at the core": "3 Si at 2.08–2.11 Å, 0.0 μB, but not stable while the clean core is neutral, so the core itself may hold these carriers", "r²SCAN in the perfect crystal": "not calculated"}}, "charge_levels": {"about": "Transitions between the charges that count, in eV above the perfect crystal's valence edge, so with no shallow, hydrogen-like ones. HSE06 has only the charges that r²SCAN makes stable in or near its gap, at the core or in the crystal. The core's are given only within the window in which the clean core stays neutral, as judged by the clean array's bands and by opening a bond to trap two carriers.", "r²SCAN": {"crystal's_gap": 2.61, "in_the_perfect_crystal": {"+2/+1": 2.11, "+1/0": 2.38}, "window": [0.48, 2.4], "at_the_core": {"+2/+1": 0.65, "+1/0": 1.53}, "binding_eV_with_the_Fermi_level_at_the_window's_ends": [0.95, 3.27]}, "HSE06": {"crystal's_gap": 3.14, "in_the_perfect_crystal": {"+2/+1": 2.59, "+1/0": 2.8}, "window": [0.49, 2.91], "at_the_core": {"+2/+1": 1.23, "+1/0": 1.9}, "binding_eV_with_the_Fermi_level_at_the_window's_ends": [0.97, 3.23]}}, "by_place": {"about": "r²SCAN's binding at each unlike place that it relaxed, with the charge 0 there and in the perfect crystal. The crystal has hexagonal and cubic sites, and the reference is the lower, so a place of the other sort includes their difference.", "columns": ["x from the core's middle (Å)", "y", "the clean site's volume (% over the crystal's)", "nearest atoms", "binding (eV)"], "rows": [[-2.1, 0.1, -1.1, "3 Si + 1 C at 2.10–2.52 Å", 3.27], [2.1, 0.0, -3.4, "3 Si + 1 C at 2.10–2.57 Å", 3.2], [0.0, -0.1, -5.6, "3 Si at 2.08–2.10 Å", 2.65], [0.0, 2.4, 7.7, "4 Si at 2.20–2.26 Å", 1.48], [0.1, 2.5, 7.7, "4 Si at 2.19–2.67 Å", 1.34], [-6.2, 10.2, 0.0, "4 Si at 2.21–2.23 Å", 0.01, "between the dislocations"], [1.8, -2.6, -7.0, "4 Si at 2.10–2.37 Å", -0.58]]}, "structures_in_r²SCAN": {"about": "Of the main states. Atoms are given in Å from the guest, with z along the line, and at the core y normal to (0001). The crystal's nearest neighbours are 1.89 Å apart. A Löwdin charge depends on its basis, and suits only a comparison of the two places.", "clean_core": {"period_ang": 6.16, "in_6.16_ang_of_line": {"rings_of_3_4_5_or_7_atoms": {"5": 4, "7": 8}, "atoms_without_their_four_usual_neighbours": {"C bonded to 1 C and 3 Si": 4}}, "shortest_and_longest_bonds_ang": {"Si–C": [1.82, 2.0], "C–C": [1.68, 1.69]}, "least_and_greatest_bond_angle_deg": [92, 136]}, "at_the_core": {"ang_from_the_core's_middle": 2.2, "side": "level with its middle", "clean_site's_Voronoi_volume_percent_over_the_crystal's": -1.1, "clean_site's_neighbours": {"C": 1, "Si": 3}, "electron's_potential_energy_at_the_clean_site_over_the_far_atoms'_eV": -0.63, "nearest_atoms": "3 Si + 1 C at 2.13–2.49 Å", "ang_off_its_site": 0.29, "host_atoms_that_moved_over_0.3_bonds": 1, "Lowdin_charge_e": -0.05, "moment_added_to_the_cell_muB": 1.0, "guest's_Hirshfeld_moment_muB": 0.09, "charge_correction_eV": 0.07, "atoms": ["S 0.00 0.00 0.00", "Si -1.09 0.75 -1.67", "Si -1.03 0.73 1.75", "Si -0.37 -2.15 -0.02", "C 2.11 -0.19 1.30", "Si 2.74 0.58 -0.24", "C 1.38 -2.62 -0.09", "C -0.19 -0.01 -3.04", "C -0.70 2.57 -1.53", "C -0.68 2.56 1.56", "C -0.10 0.00 3.15", "C -2.76 0.05 1.58", "C -2.81 0.05 -1.52", "C -1.23 -2.54 1.56", "C -1.26 -2.55 -1.56", "C 2.22 2.46 -0.07", "Si 2.18 -2.02 1.48"]}, "in_the_perfect_crystal": {"nearest_atoms": "4 Si at 2.18–2.20 Å", "ang_off_its_site": 0.0, "host_atoms_that_moved_over_0.3_bonds": 0, "Lowdin_charge_e": 0.0, "moment_added_to_the_cell_muB": 0.0, "charge_correction_eV": 0.28, "atoms": ["S 0.00 0.00 0.00", "Si -1.03 0.73 1.78", "Si -1.03 0.73 -1.78", "Si 2.06 0.73 0.00", "Si 0.00 -2.20 0.00", "C 0.00 0.00 -3.11", "C 0.00 0.00 3.11", "C 2.70 0.00 1.56", "C 2.70 0.00 -1.56", "C -2.70 0.00 -1.56", "C -2.70 0.00 1.56", "C 1.79 2.55 0.00", "C -0.90 2.55 -1.55", "C -0.90 2.55 1.55", "C 1.80 -2.56 0.00", "C -0.90 -2.56 -1.56", "C -0.90 -2.56 1.56"]}}, "notes_on_the_results": {"doubts": ["With the guest replaced by C again, the dislocation relaxed up to 0.03 eV below the clean cell in r²SCAN. In every method such a fall is taken off the binding of each state whose core has changed in that way, which the main one's hasn't. A state that is only about halfway there is unsure by the whole fall, and a level includes any difference between its two charges' falls."]}, "run_times": ["r²SCAN relaxation of the host alone in the dipole's cell, with a search for lower electronic states, in our DFT code (896 atoms): 516 s on 32 vCPUs (AMD EPYC).", "a search of a defect's sites and shapes, with the learned potential PET-MAD, 2 runs (896 atoms): 267 to 476 s each on 16 vCPUs (AMD EPYC).", "r²SCAN relaxation of the defect in the dipole's cell, with a search for lower electronic states, in our DFT code, 5 runs (896 atoms): 774 to 3,125 s each on 32 vCPUs (AMD EPYC, Intel Xeon).", "relaxations with a learned potential, and not DFT, 9 runs (896 atoms): 7 to 18 s each on one shared H100.", "r²SCAN relaxation of the defect in the dipole's cell, with a search for lower electronic states, in our DFT code, 17 runs (896 atoms): 33 to 267 s each on one H100.", "r²SCAN relaxation of the host after the guest has left, in the dipole's cell, with a search for lower electronic states, in our DFT code, 4 runs (896 atoms): 34 to 40 s each on one H100.", "HSE06 single point of the defect in the dipole's cell, with a search for lower electronic states, in our DFT code, 4 runs (896 atoms): 61 to 67 s each on one H100.", "HSE06 single point of the host alone in the dipole's cell, with a search for lower electronic states, in our DFT code (896 atoms): 58 s on one H200.", "r²SCAN relaxation of carriers that the clean core traps, in the dipole's cell, with a search for lower electronic states, in our DFT code, 2 runs (896 atoms): 707 to 1,144 s each on 32 vCPUs (AMD EPYC).", "HSE06 single point of carriers that the clean core traps, in the dipole's cell, with a search for lower electronic states, in our DFT code (896 atoms): 91 s on one H200.", "dielectric-dependent r²SCAN hybrid single point of the defect in the dipole's cell, with a search for lower electronic states, in our DFT code (896 atoms): 84 s on one H100.", "dielectric-dependent r²SCAN hybrid single point of the host alone in the dipole's cell, with a search for lower electronic states, in our DFT code (896 atoms): 86 s on one H100.", "r²SCAN relaxation of the host alone in the perfect supercell, with a search for lower electronic states, in our DFT code (896 atoms): 455 s on 32 vCPUs (AMD EPYC).", "r²SCAN relaxation of the defect in the perfect supercell, with a search for lower electronic states, in our DFT code, 2 runs (896 atoms): 843 to 1,396 s each on 32 vCPUs (AMD EPYC, Intel Xeon).", "r²SCAN relaxation of the defect in the perfect supercell, with a search for lower electronic states, in our DFT code, 5 runs (896 atoms): 32 to 64 s each on one H100.", "HSE06 single point of the defect in the perfect supercell, with a search for lower electronic states, in our DFT code, 3 runs (896 atoms): 62 to 63 s each on one H100.", "HSE06 single point of the host alone in the perfect supercell, with a search for lower electronic states, in our DFT code (896 atoms): 61 s on one H200.", "dielectric-dependent r²SCAN hybrid single point of the defect in the perfect supercell, with a search for lower electronic states, in our DFT code (896 atoms): 84 s on one H100.", "dielectric-dependent r²SCAN hybrid single point of the host alone in the perfect supercell, with a search for lower electronic states, in our DFT code (896 atoms): 88 s on one H100."]}